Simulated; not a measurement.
{"formula": "K2Ni2ZrS4", "space_group": "P-1", "property": "altermagnetism and spin splitting", "method": {"name": "r²SCAN", "program": "dft", "known_error": "Its classing of a given order agreed with a second analysis for all 137 antiferromagnets in our tests, so it is as sure as the calculated order and structure."}, "notes": ["The remaining notes are on the crystal's structure and ground state.", "r²SCAN's large moments can open a gap in a chalcogenide or pnictide of Fe, Co or Ni that is really a metal, as FeSe is, though a real gap may also be over twice as wide.", "r²SCAN can choose the wrong magnetic order, or give one to a crystal that really has none."], "values": {"is_altermagnet": false, "largest_spin_moment_within_a_sphere_μB": 0.82}, "structure": {"cell": {"a": 3.722, "b": 7.144, "c": 7.513, "alpha": 108.2, "beta": 90.53, "gamma": 104.95}, "sites": [["K", "2i", 0.1366, 0.2669, 0.5564], ["Ni", "2i", 0.3452, 0.628, 0.0068], ["Zr", "1a", 0, 0, 0], ["S", "2i", 0.18, 0.3934, 0.1759], ["S", "2i", 0.4775, 0.9555, 0.2242]], "relaxed_in": "r²SCAN", "starting_structure": "a calculated one from the Alexandria database"}, "ground_state": {"method": "r²SCAN", "program": "dft", "energy_above_hull_meV_per_atom": 23, "magnetic_order": "antiferromagnetic"}, "notes_on_the_results": {"notes": ["In the calculated order, spins are parallel out to 2.38 Å, and opposed in all of the Ni–Ni pairs at 2.72 Å and in all at 3.72 Å. The real crystal's pattern can be another.", "It isn't an altermagnet, since a translation takes one spin's atoms to the other's, which makes the two spins' bands the same at every k-point. None of the orders that were searched is one.", "The remaining notes are on the crystal's structure and ground state.", "The crystal's relaxation began in space group C2/m with 9 atoms in the primitive cell, and didn't keep that symmetry.", "Against the structure on which the magnetic orders were first compared, the lowest one's relaxation shifts atoms by up to 0.12 Å."]}}